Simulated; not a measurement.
{"formula": "La3Pd4Sn4", "space_group": "Immm", "property": "plasma frequency and Fermi velocity", "method": {"name": "r²SCAN", "program": "The DFT code and BoltzTraP2 26.3.1", "known_error": "In our tests on 28 metals, its plasma frequencies missed the measured ones by 13% in the median and were mostly too high, most of all in the magnets Fe and FeSn, at 1.7 and 2.6 times the measured."}, "notes": ["BoltzTraP2 interpolated the bands from 2428 irreducible k-points. The sums over the Fermi surface are at 300 K, without spin–orbit coupling. The plasma frequency is Drude's, unscreened. All electrons are taken to have one mean free path λ, which isn't calculated. Correlations that make electrons heavier are left out."], "values": {"plasma_frequency_eV": 2.86, "rms_fermi_velocity_1e5_m_per_s": 3.41, "resistivity_times_mean_free_path_1e-16_ohm_m2": 22.6, "lowest_plasma_frequency_eV": 2.52, "highest_plasma_frequency_eV": 3.28, "resistivity_times_mean_free_path_along_best_axis_1e-16_ohm_m2": 17.5, "resistivity_times_mean_free_path_along_worst_axis_1e-16_ohm_m2": 28.1}, "structure": {"cell": {"a": 4.422, "b": 7.494, "c": 15.528}, "sites": [["La", "2a", 0, 0, 0], ["La", "4j", 0.5, 0, 0.3797], ["Pd", "4h", 0, 0.196, 0.5], ["Pd", "4i", 0, 0, 0.2183], ["Sn", "8l", 0, 0.3016, 0.3312]], "relaxed_in": "r²SCAN", "starting_structure": "a calculated one from the Alexandria database"}, "ground_state": {"method": "r²SCAN", "program": "dft", "energy_above_hull_meV_per_atom": 84, "magnetic_order": "none"}, "notes_on_the_results": {"notes": ["The plasma frequency is 3.28 eV along a, 2.71 along b and 2.52 along c, with a root mean square of 2.86. On their own k-mesh, these sums have 0.63 states per eV and atom at the Fermi level.", "The resistivity times λ is 17.5 × 10⁻¹⁶ Ω m² along a, 25.2 along b and 28.1 along c, with a harmonic mean of 22.6.", "The remaining notes are on the crystal's structure and ground state.", "Another structure of this formula, one built by analogy with a form of La₃Pd₄Ge₄, in space group Immm too but with its atoms arranged differently, lies 49 meV per atom below the crystal."]}, "run_times": {"this_property": ["r²SCAN single point with band energies, 10 runs (11 atoms, 200 k-points): from 13 s (bands at 77 k-points) to 1.7 min (bands at 1,214 k-points) on 16 vCPUs (Intel Xeon), summing to 9.1 min.", "BoltzTraP2, band interpolation and Boltzmann transport, 5 runs (11 atoms, 7 bands): from 3 s (77 irreducible k-points) to 38 s (2,428 irreducible k-points) on 4 vCPUs (AMD EPYC), summing to 56 s.", "Together these used 2.5 vCPU-hours."]}}